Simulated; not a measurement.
{"formula": "Sn3BrF5", "space_group": "P2_1/c", "property": "refractive index and optical absorption", "method": {"name": "r²SCAN by independent particles, moved to HSE06's gap, without excitons, local fields, phonons or spin–orbit coupling", "program": "dft", "known_error": "In our tests on 54 crystals with direct gaps over 1.2 eV, it missed the refractive index measured below the gap by 3% on average, while Abbe numbers were about a quarter too high, and absorption near the edge was often only half the measured."}, "notes": ["The onsets share the error of HSE06's gap. In our tests on 31 oxides and halides of Zn, Cd, Ga, In, Ge, Sn or Sb, HSE06's gap was nearly always narrower than the measured one, by 0.55 eV on average.", "Coordinates of k are in the reciprocal axes of the conventional cell.", "The remaining notes are on the crystal's structure and ground state.", "The gap of a halide in r²SCAN is typically 25 to 35% too narrow, by our tests."], "structure": {"cell": {"a": 4.399, "b": 12.552, "c": 13.483, "beta": 109.01}, "sites": [["Sn", "4e", 0.0079, 0.1242, 0.1568], ["Sn", "4e", 0.4491, 0.1624, 0.8717], ["Sn", "4e", 0.5014, 0.6048, 0.8982], ["Br", "4e", 0.1424, 0.6167, 0.1238], ["F", "4e", 0.1021, 0.6219, 0.5123], ["F", "4e", 0.13, 0.163, 0.6551], ["F", "4e", 0.2838, 0.6082, 0.7273], ["F", "4e", 0.3671, 0.5053, 0.3783], ["F", "4e", 0.4181, 0.7211, 0.393]], "relaxed_in": "r²SCAN", "starting_structure": "a measured one from the Crystallography Open Database"}, "values": {"refractive_index_at_long_wavelengths": 1.98, "electronic_permittivity": 3.93, "refractive_index_at_589_nm": 2.06, "refractive_index_at_589_nm_by_polarisation": {"at 30° from a": 2.03, "along b": 2.07, "at 11° from c": 2.08}, "birefringence_at_long_wavelengths": 0.038, "birefringence_at_589_nm": 0.047, "abbe_number": 17, "onset_of_direct_absorption_at_1_per_μm_eV": 3.97, "onset_above_band_gap_eV": 0.01, "onset_of_direct_absorption_at_10_per_μm_eV": 4.26, "direct_absorption_at_589_nm_per_μm": 0, "efficiency_of_an_ideal_solar_cell_0.5_μm_thick_by_direct_absorption_percent": 0.0}, "ground_state": {"method": "r²SCAN", "program": "dft", "energy_above_hull_meV_per_atom": 9, "magnetic_order": "none"}, "notes_on_the_results": {"notes": ["Every transition is moved up by 0.53 eV, which makes the least direct gap 3.97 eV, as in HSE06. That is also its band gap, to within 0.02 eV.", "The transition across r²SCAN's least direct gap, at a point near k = (0, 0.39, 0.11), is allowed: its Kane energy 2|p|²/m is 1.55 eV, as a mean over polarisations. That is summed over the 2 transitions within about 0.03 eV of the lowest. Another strong transition lies only 0.09 eV higher, and isn't counted.", "Some polarisation reaches 1 per μm at 3.97 eV, and at 4.20 eV all of them do, a spread of 0.23 eV. The first polarisation lies perpendicular to the ab plane and the last at 3° from a, 89° apart.", "Up to 11 eV, the mean ε₂, smoothed by 0.1 eV, has a peak of 6.2 at 6.3 eV."]}, "run_times": {"this_property": ["HSE06 single point with band energies (36 atoms, 10 k-points, bands at 11 k-points): 63 s on 32 vCPUs (AMD EPYC).", "r²SCAN single point with independent-particle optics (36 atoms, 45 k-points, 304 bands, k·p interpolation between the k-points): 74 s on 16 vCPUs (AMD EPYC).", "r²SCAN single point with independent-particle optics (36 atoms, 45 k-points, 1 k-point for the optics, 64 empty bands): 36 s on 16 vCPUs (AMD EPYC).", "Together these used 63 vCPU-minutes."]}}